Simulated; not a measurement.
{"formula": "CsAg2Sc3Se6", "space_group": "C2/m", "property": "band gap", "method": {"name": "HSE06, without phonons or spin–orbit coupling, but for the values that name the coupling", "program": "dft", "known_error": "In our tests on 80 compounds of Cu or Ag, HSE06 missed the measured gap by 0.35 eV on average, and was usually too narrow."}, "notes": ["The change that spin–orbit coupling makes to the gap is from HSE06 made self-consistent with it.", "Coordinates of k are in the reciprocal axes of the conventional cell."], "values": {"band_gap_eV": 1.83, "gap_type": "indirect", "valence_top_at": "Γ", "conduction_bottom_at": "zone-boundary point k = (0.5, 0.5, 0)", "least_direct_gap_eV": 1.97, "least_direct_gap_at": "zone-boundary point k = (1, 0, 0)", "band_gap_with_spin_orbit_eV": 1.7, "least_direct_gap_with_spin_orbit_eV": 1.93}, "structure": {"cell": {"a": 16.432, "b": 3.926, "c": 10.2, "beta": 110.6}, "sites": [["Cs", "2a", 0, 0, 0], ["Ag", "4i", 0.3033, 0, 0.0821], ["Sc", "2c", 0, 0, 0.5], ["Sc", "4i", 0.285, 0, 0.3627], ["Se", "4i", 0.1479, 0, 0.448], ["Se", "4i", 0.2973, 0, 0.8253], ["Se", "4i", 0.4378, 0, 0.3092]], "relaxed_in": "r²SCAN+rVV10", "starting_structure": "a calculated one, made by putting other elements into a structure from the Materials Project or the Crystallography Open Database and relaxing it with the learned potential PET-OMat"}, "ground_state": {"method": "r²SCAN+rVV10", "program": "dft", "energy_above_hull_meV_per_atom": 21, "band_gap_eV": 1.29, "magnetic_order": "none"}, "run_times": {"this_property": ["HSE06 single point with band energies, 2 runs (12 atoms): 23 s (15 k-points, bands at 8 k-points) and 35 s (60 k-points, bands at 6 k-points) on 16 vCPUs (AMD EPYC).", "r²SCAN+SOC single point with band energies (12 atoms, 24 k-points, with a search for the band edges over many further k-points): 19 s on 16 vCPUs (AMD EPYC).", "HSE06+SOC single point with band energies (12 atoms, 15 k-points, bands at 2 k-points): 1.7 min on 32 vCPUs (Intel Xeon).", "r²SCAN single point, 2 runs (12 atoms): 14 s (36 k-points) and 24 s (120 k-points) on 4 vCPUs (Intel Xeon).", "r²SCAN single point with band energies, 2 runs (12 atoms, 36 k-points): 7 s (bands at 52 k-points) and 22 s (bands at 82 k-points) on 16 vCPUs.", "Together these used 85 vCPU-minutes."]}}